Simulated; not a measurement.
{"formula": "La4AuTe3", "space_group": "Cmmm", "property": "plasma frequency and Fermi velocity", "method": {"name": "r²SCAN+rVV10", "program": "The DFT code and BoltzTraP2 26.3.1", "known_error": "In our tests on 28 metals, its plasma frequencies missed the measured ones by 13% in the median and were mostly too high, most of all in the magnets Fe and FeSn, at 1.7 and 2.6 times the measured."}, "notes": ["BoltzTraP2 interpolated the bands from 904 irreducible k-points. The sums over the Fermi surface are at 300 K, without spin–orbit coupling. The plasma frequency is Drude's, unscreened. All electrons are taken to have one mean free path λ, which isn't calculated. Correlations that make electrons heavier are left out.", "These are the figures of the magnetic order that is given, and can change much with that order."], "caution": "The crystal's structure or ground state is in some doubt; see the notes after the results.", "structure": {"cell": {"a": 9.249, "b": 12.893, "c": 4.42}, "sites": [["La", "4g", 0.2685, 0, 0], ["La", "4j", 0, 0.2544, 0.5], ["Au", "2c", 0.5, 0, 0.5], ["Te", "2d", 0, 0, 0.5], ["Te", "4e", 0.25, 0.25, 0]], "relaxed_in": "r²SCAN+rVV10", "starting_structure": "a calculated one from the Alexandria database"}, "values": {"plasma_frequency_eV": 2.35, "rms_fermi_velocity_1e5_m_per_s": 3.16, "resistivity_times_mean_free_path_1e-16_ohm_m2": 31.3, "lowest_plasma_frequency_eV": 1.76, "highest_plasma_frequency_eV": 2.91, "resistivity_times_mean_free_path_along_best_axis_1e-16_ohm_m2": 21.4, "resistivity_times_mean_free_path_along_worst_axis_1e-16_ohm_m2": 50.8, "spin_polarisation_of_current_percent": -7}, "ground_state": {"method": "r²SCAN+rVV10", "program": "dft", "energy_above_hull_meV_per_atom": 23, "magnetic_order": "ferromagnetic", "kind_of_order_is_decided_in_this_method": false}, "notes_on_the_results": {"notes": ["The plasma frequency is 2.91 eV along a, 2.25 along c and 1.76 along b, with a root mean square of 2.35.", "The resistivity times λ is 21.4 × 10⁻¹⁶ Ω m² along a, 33.7 along c and 50.8 along b, with a harmonic mean of 31.3.", "The mean plasma frequency is 1.60 eV for the majority spin and 1.72 eV for the minority spin, which add in squares. In these sums the two spins have 0.26 and 0.44 states per eV and atom, with root-mean-square velocities of 3.53 and 2.92 × 10⁵ m/s. With one relaxation time, the current's spin polarisation is 7%, in favour of the minority spin.", "The remaining notes are on the crystal's structure and ground state.", "The magnetic order is undecided, since a rougher run with opposed spins, which are slight within the atomic spheres, ended near or below parallel spins and wasn't followed up. DFT often gives a metal weak moments that the real one lacks, so this one's may not be real."]}, "run_times": {"this_property": ["r²SCAN+rVV10 single point with band energies, 7 runs (8 atoms, 336 k-points, spin-polarised): from 26 s (bands at 58 k-points) to 70 s (bands at 320 k-points) on 16 vCPUs (AMD EPYC), summing to 6.0 min.", "BoltzTraP2, band interpolation and Boltzmann transport, 4 runs (8 atoms, 10 bands): from 3 s (144 irreducible k-points) to 8 s (904 irreducible k-points) on 4 vCPUs (AMD EPYC), summing to 19 s.", "Together these used 97 vCPU-minutes."]}}